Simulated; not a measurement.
{"formula": "Hf3RhSi3", "space_group": "Cmcm", "property": "electric field gradients and quadrupole couplings", "method": {"name": "r²SCAN", "program": "dft", "known_error": "In our tests on 74 crystals, 83 quadrupole couplings of various elements lay typically 10% from the measured ones, and within 25% four times in five, though small ones can be far off."}, "notes": ["The gradients are for atoms at rest. Vzz is the tensor's principal value of largest size. A coupling is the size of eQVzz/h, for the isotope's tabulated quadrupole moment Q (Stone, IAEA, INDC(NDS)-0833, 2021). A site's number counts its element's sites in the structure's order.", "Spin–orbit coupling is left out, which can move the gradients at and beside Hf. In our tests it moved some heavy elements' by next to nothing, and Bi's in Bi₂Se₃ by over half."], "caution": "Some of these results are doubtful; see the notes after them.", "structure": {"cell": {"a": 3.771, "b": 9.728, "c": 12.527}, "sites": [["Hf", "4c", 0, 0.0032, 0.25], ["Hf", "8f", 0, 0.2907, 0.1018], ["Rh", "4a", 0, 0, 0], ["Si", "4c", 0, 0.7251, 0.25], ["Si", "8f", 0, 0.4205, 0.5966]], "relaxed_in": "r²SCAN", "starting_structure": "a calculated one from the Alexandria database"}, "values": {"sites": {"Hf1": {"Vzz_1e21_V_per_m2": 5.56, "asymmetry": 0.43, "Vzz_axis": "along a", "isotope": "177Hf", "quadrupole_coupling_size_MHz": 453, "highest_NQR_line_MHz": 95.2}, "Hf2": {"Vzz_1e21_V_per_m2": -3.8, "asymmetry": 0.47, "Vzz_axis": "along b (towards a neighbouring Si)", "isotope": "177Hf", "quadrupole_coupling_size_MHz": 309, "highest_NQR_line_MHz": 64.7}, "Rh": {"Vzz_1e21_V_per_m2": 5.05, "asymmetry": 0.62}, "Si1": {"Vzz_1e21_V_per_m2": -1.64, "asymmetry": 0.27}, "Si2": {"Vzz_1e21_V_per_m2": 3.16, "asymmetry": 0.4}}}, "ground_state": {"method": "r²SCAN", "program": "dft", "energy_above_hull_meV_per_atom": 0, "magnetic_order": "none"}, "notes_on_the_results": {"notes": ["At Rh, Si1 and Si2, a coarser mesh of k-points may change the gradient by up to a quarter, or by 0.04 × 10²¹ V/m² where it is small."]}, "run_times": {"this_property": ["r²SCAN single point with electric field gradients, 2 runs (14 atoms): 18 s (450 k-points) and 23 s (882 k-points) on 16 vCPUs (AMD EPYC)."]}}